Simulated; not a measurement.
{"formula": "Y2SnAs", "space_group": "Cmcm", "property": "Bader charges", "method": {"name": "r²SCAN+rVV10, with Bader's analysis of the density", "program": "our DFT code", "known_error": "In our tests on over 100 crystals, our DFT code's and VASP's mean charges of an element differed by 0.01 e in the median, and by about 0.3 e at most, in perchlorates, where our DFT code's match a calculation with all the electrons."}, "notes": ["Sites are numbered by element in the order of the structure's list, and are given only where an element's atoms differ by 0.05 e or more.", "A Bader charge is not an oxidation state: in a salt it's usually smaller, and in an alloy it also counts how the atoms share the space.", "Our own script averages the atoms' charges, and gives any maximum of the density on a bond between two like atoms of a non-metal or metalloid to those atoms.", "Electrons between the atoms, as in an electride, count as an atom's unless the density has a maximum there.", "The values leave out spin–orbit coupling."], "values": {"mean_charges_e": {"Y": 1.67, "Sn": -1.43, "As": -1.92}, "charges_of_unlike_sites_e": {"Y1": 1.56, "Y2": 1.79}, "mean_basin_volumes_Å3": {"Y": 16.8, "Sn": 34.7, "As": 35.7}}, "structure": {"cell": {"a": 4.309, "b": 23.023, "c": 4.191}, "sites": [["Y", "4c", 0, 0.0677, 0.25], ["Y", "4c", 0, 0.3115, 0.25], ["Sn", "4c", 0, 0.4532, 0.25], ["As", "4c", 0, 0.1887, 0.25]], "relaxed_in": "r²SCAN+rVV10", "starting_structure": "a calculated one from the Alexandria database"}, "ground_state": {"method": "r²SCAN+rVV10", "program": "our DFT code", "energy_above_hull_meV_per_atom": 32, "magnetic_order": "none"}, "run_times": {"this_property": ["Our DFT code, r²SCAN+rVV10 single point with Bader charges (8 atoms, 480 k-points): 8 s on 16 vCPUs (AMD EPYC)."]}}